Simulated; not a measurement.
{"film": "amorphous In–Ga oxide (In:Ga = 1:5)", "defect": "an oxygen vacancy", "method": "Plane-wave PAW DFT in VASP 6.6.1, with the potentials In_d, Ga_d_GW, Zn, O and H, at 450 eV, in a periodic amorphous cell of about 72 metal atoms, made self-consistent at the one k-point (¼, ¼, ¼). Each run begins with a rough one in PBEsol, which in a charged cell gives a BRMIX warning, as it starts from neutral atoms. Every run is a single point at a structure that r²SCAN relaxed in our DFT code, in a cell that a learned potential had quenched. A defect's structure is a minimum from a search about one site. It needn't be the lowest there, nor its charge the stable one. The cell has one defect for about 100 O, and a uniform background cancels any charge. Its O are matched to the perfect film's by the least movement, which also names any vacant site, and a distance from the defect is from the nearest of that site and its H. r²SCAN and LAK are meta-GGAs, and HSE06 is a screened hybrid. A quadrupole coupling, as NMR sees it, is C_Q = eQV_zz/h, where V_zz is the largest principal value in size of the electric field gradient at the nucleus, with the atoms at rest and no spin. η is that tensor's asymmetry, from 0 to 1, and near 1 the sign of C_Q means little. Q is 2.85783 for ²H, −25.58 for ¹⁷O, 772 for ¹¹⁵In, 107 for ⁷¹Ga and 122 for ⁶⁷Zn, in mb (Pyykkö, Mol. Phys. 116, 1328, 2018), the last good to 8%. The cores are frozen, so their polarisation is left out. The atoms described are any H, any hydroxyl's O, the nearest metal to any H on metal and, where electrons are trapped, the nearby metal or pair of metals whose spheres gain most s electrons in r²SCAN. Beside an H, those must also match the metals that hold the electrons in our DFT code. If that leaves no O or no metal, the most changed one is added, which is that within 4 Å whose 1s level the defect moves most, up or down. In, Ga and Zn count as bonded to O within 2.65, 2.35 and 2.5 Å, and to H within 2.45, 2.2 and 2.25, and H to O within 1.3.", "film's_making": "The film is modelled by 8 cubic, periodic and stoichiometric cells of 180 atoms, with no surface and no hydrogen of their own. A learned potential cooled each from a melt, at 10 K/ps from 1,900 to 700 K, at no pressure. r²SCAN relaxed the cells to zero pressure, though a cube keeps a shear stress of about 1 GPa, and aged them: it put a vacancy (neutral, and +2) or a proton at each O, or a hydride beside each metal atom, relaxed, undid that and relaxed again, and kept any form that was over 0.04 eV lower with no O–O or metal–metal bond. A wider search can still find lower ones. A sputtered or ALD film isn't made so, and its structure may differ.", "known_errors": "Against PySCF's r²SCAN with all electrons in 11 small molecules, the gradients at In, Ga and Zn were on average 10 to 12% too small with the usual potentials, and 2 to 4% with semicore ones, which free the next s and p shells. With either they were about 4% too small at O, and 3% too large at H. In four cells of amorphous InGaZnO₄, semicore potentials raised In's by 10%, Ga's by 9% and Zn's by 4%. No value here is corrected for that. In five defects' cells with the usual potentials, a cutoff of 600 eV or four k-points moved an element's in r²SCAN by under 1% on average. No larger cell was tried, and no second code has repeated a film.", "lab_check": "Against seven measured couplings of Zn, Ga and O in crystalline oxides and hydroxides, r²SCAN's median miss was 20%, which misses our bar of 15%, LAK's 20% and HSE06's 18%. r²SCAN's were 20 to 26% too small at three Ga, 43% at the one Zn, and up to 17% too large at three O. With semicore potentials, which we tried afterwards, its median miss was 18%. We found none at In or H, or in a film.", "series": "Quadrupole couplings: oxygen vacancies in amorphous In–Ga oxide (In:Ga = 1:5)", "cell": {"name": "cell 4, site 110", "atoms_with_no_defect": "In12 Ga60 O108", "side_Å": 13.06, "film's_density_g/cm³": 5.5}, "charge": "0", "metals_about_the_vacant_site_in_the_perfect_film": "Ga3", "atoms_within_4_Å_of_the_defect_or_described_below,_by_their_numbers_in_this_cell,_xyz_in_Å": "the vacant site: 0.00 0.00 0.00; Ga 43: 0.11 1.75 -0.71; Ga 58: 2.15 -0.19 0.07; Ga 56: -0.18 -1.67 -1.66; O 125: 1.62 -1.43 -1.17; O 152: 1.71 -0.03 1.87; Ga 55: 0.08 -0.50 2.54; O 128: 2.08 1.60 -0.51; O 87: -1.58 -1.07 2.02; O 174: -2.02 -1.44 -1.43; O 94: -2.40 1.70 0.83; O 173: 0.12 2.29 2.36; O 133: -0.27 3.53 -0.04; O 84: 0.08 -3.43 -1.11; O 115: 0.44 -2.33 2.76; O 110: -0.29 -1.27 -3.44; O 98: 0.60 2.86 -2.45; O 176: -2.37 1.89 -2.34; Ga 33: -1.66 2.72 2.18; Ga 25: -1.17 -3.05 2.07; In 2: -2.29 -0.13 -3.15; Ga 16: -3.09 2.29 -0.73; O 109: 2.64 -2.78 0.85; In 10: -3.29 0.25 2.18; Ga 52: -3.38 -2.04 -0.34; O 83: 3.93 -0.32 0.59", "about_this_form": ["In r²SCAN this form's highest filled level lies 0.3 to 0.7 eV under the conduction edge. "], "nuclei": [{"nucleus": "¹⁷O of atom 133", "is": "the most changed O within 4 Å", "neighbours_(and_how_many_O_each_metal_has)": "Ga at 1.94 Å (3 O), Ga at 1.94 Å (5 O), In at 2.12 Å (6 O)", "from_the_defect_Å": 3.54, "in_the_perfect_film": "Ga at 1.87 Å (4 O), Ga at 2.06 Å (5 O), In at 2.12 Å (6 O)", "moved_from_there_Å": 0.24, "in_the_perfect_film_in_r²SCAN": {"C_Q_MHz": -3.39, "η": 0.9}, "C_Q_MHz": {"r²SCAN": 3.26, "LAK": 3.08, "HSE06": 3.33}, "η": {"r²SCAN": 0.61, "LAK": 0.68, "HSE06": 0.53}}, {"nucleus": "⁷¹Ga of atom 43", "is": "a metal with a share of the trapped electrons", "neighbours": "O at 1.94, 1.99 and 2.13 Å; nearest metal Ga at 2.92 Å", "from_the_defect_Å": 1.89, "in_the_perfect_film": "O at 1.87, 1.87, 1.88 and 1.90 Å; nearest metal Ga at 2.88 Å", "moved_from_there_Å": 0.27, "s_electrons_gained_in_r²SCAN": 0.23, "in_the_perfect_film_in_r²SCAN": {"C_Q_MHz": -17.0, "η": 0.76}, "C_Q_MHz": {"r²SCAN": 26.3, "LAK": -27.9, "HSE06": -27.5}, "η": {"r²SCAN": 0.99, "LAK": 0.95, "HSE06": 0.96}}], "other_atoms_within_4_Å": {"columns": "the atom (and its neighbours), its distance from the defect in Å, C_Q in MHz in the perfect film in r²SCAN, the same here in r²SCAN, LAK and HSE06, and η here in r²SCAN", "rows": ["Ga 58 (4 O, was 5 O) 2.16 -18.3 -14.3 -14.5 -14.9 0.76", "Ga 56 (4 O, was 5 O) 2.37 9.6 27.0 27.0 27.8 0.36", "O 125 (Ga3) 2.46 3.36 4.83 4.53 4.92 0.30", "O 152 (InGa2) 2.54 4.06 5.90 5.60 6.05 0.27", "Ga 55 (4 O, was 5 O) 2.59 -27.0 23.1 23.2 23.9 0.94", "O 128 (InGa2) 2.67 1.80 1.88 1.67 2.03 0.84", "O 87 (InGa2) 2.78 -4.15 4.67 4.36 4.90 0.44", "O 174 (InGa2) 2.86 5.22 5.73 5.35 5.98 0.91", "O 94 (InGa2) 3.06 -4.60 -4.83 -4.60 -5.00 0.93", "O 173 (InGa2, was InGa3) 3.29 -2.16 3.68 3.51 3.82 0.72", "O 84 (InGa2) 3.61 4.05 4.41 4.03 4.66 0.20", "O 115 (Ga3) 3.64 5.49 4.20 3.84 4.44 0.93", "O 110 (InGa2) 3.68 -4.34 -4.03 -3.74 -4.21 0.53", "O 98 (InGa3, was InGa2) 3.82 5.14 -2.21 -2.01 -2.45 0.82", "O 176 (InGa2) 3.83 4.81 4.84 4.47 5.13 0.54", "Ga 33 (4 O) 3.86 20.1 20.9 21.0 21.4 0.40", "Ga 25 (5 O, was 4 O) 3.87 -22.0 14.3 14.4 14.9 0.58", "In 2 (6 O) 3.90 -120 150 147 157 0.95", "Ga 16 (4 O) 3.91 25.0 22.9 23.0 23.6 0.65", "O 109 (InGa2) 3.92 5.62 6.14 5.88 6.27 0.49", "In 10 (6 O) 3.96 156 -198 -196 -208 0.38", "Ga 52 (4 O) 3.96 33.6 32.4 32.5 33.4 0.13", "O 83 (In2Ga2) 3.99 2.23 1.94 1.86 1.98 0.89"]}, "run_times": ["r²SCAN ground state, with core levels and field gradients, in VASP, 2 runs (179 to 180 atoms): 410 to 686 s each on 16 vCPUs (AMD EPYC, Intel Xeon).", "LAK ground state, with core levels and field gradients, in VASP (179 atoms): 1,090 s on 16 vCPUs (AMD EPYC).", "HSE06 ground state, with core levels and field gradients, in VASP (179 atoms): 3,575 s on 16 vCPUs (AMD EPYC)."]}